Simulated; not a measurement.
{"formula": "SrCa3Te4", "space_group": "Cmmm", "property": "point defect", "of": {"defect": "Nd on Ca's site", "site": ["Ca", "2b", 0.5, 0, 0]}, "method": {"name": "HSE06 supercell at one k-point, with the atoms held where r²SCAN+rVV10 left them after a search in PBEsol, and corrected for its size, with the 4f electrons of Nd held in the core, as many as Nd³⁺ has", "program": "VASP 6.6.1, with our DFT code for the band gap and the permittivities, and pydefect 0.10.1 for the correction", "known_error": "This sort of defect wasn't checked systematically, but donors' levels deeper than 0.1 eV were 0.3 eV from measured ones on average, and anion vacancies' 0.5 eV; any level at which the 4f shell of Nd gains or loses an electron is missing, and so is any charge that needs one."}, "notes": ["Only the nearest neighbours are listed, so longer bonds may be left out.", "The remaining notes are on the crystal's structure and ground state.", "The gap in r²SCAN+rVV10 is typically 20 to 30% too narrow, by our tests.", "With spin–orbit coupling a gap in r²SCAN+rVV10 is usually too narrow, so it needn't be nearer the real one than the gap without."], "caution": "Some of these results are doubtful; see the notes after them.", "structure": {"cell": {"a": 9.095, "b": 12.858, "c": 4.545}, "sites": [["Sr", "2a", 0, 0, 0], ["Ca", "2b", 0.5, 0, 0], ["Ca", "4f", 0.25, 0.25, 0.5], ["Te", "4h", 0.2586, 0, 0.5], ["Te", "4i", 0, 0.2543, 0]], "relaxed_in": "r²SCAN+rVV10", "starting_structure": "a calculated one from the Alexandria database"}, "values": {"host_band_gap_eV": 2.31, "stable_charges": [1, 0], "transition_levels": [{"charges": "+1/0", "above_valence_band_eV": 2.12, "below_conduction_band_eV": 0.19}]}, "ground_state": {"method": "r²SCAN+rVV10", "program": "our DFT code", "energy_above_hull_meV_per_atom": 9, "magnetic_order": "none"}, "notes_on_the_results": {"notes": ["Charges from +1 to −3 were calculated, in a supercell of 48 atoms whose images lie 12.0 Å apart. There, at one mean-value k-point, away from Γ, VASP relaxed 19 defect structures with PBEsol, and then, with r²SCAN+rVV10, the best at each charge that the defect held. A relaxation stops, often at its first step in the second functional, once it is predicted to gain under 4 meV more in the first or 8 meV in the second, and that gain is counted. One that runs out of steps may have up to 50 meV left. The size correction (after Kumagai and Oba) uses a static permittivity of 11.2. Of two sites it is on the one that is lowest at a charge of +1, by 0.01 eV in PBEsol. Its other charges were started only there, and on another site its levels may differ.", "VASP then ran HSE06 on three of the defect's structures and on the perfect cell, with the atoms held. Those are the states that were stable in r²SCAN or might become so, and the hybrid hasn't tested any other charge. The valence-band top is the perfect cell's highest level, moved by r²SCAN's step from its k-point to the true top, and the gap of 2.3 eV is HSE06's by our DFT code. These values leave out spin–orbit coupling, which narrows the ground state's gap by 0.27 eV.", "As the Fermi level rises through the gap, the defect's charge goes from +1 to 0. (+1/0) lies 2.12 eV above the valence-band top and 0.19 eV below the conduction-band bottom. No negative state was found to be stable in the gap (though the crossing (0/−1) lies only 0.11 eV inside the conduction band).", "Counting from the valence-band top, the study from r²SCAN+rVV10's energies, in the same gap, has (+1/0) at 2.19 eV.", "At a charge of +1, it has 6 Te at 3.15 Å, where Ca had 6 Te at 3.16 Å. At a charge of 0, with one unpaired electron and 47% of the atoms' spin on one Nd, it has 6 Te at 3.15 Å, where Ca had 6 Te at 3.16 Å.", "The 4f electrons of Nd are held in the core, so any band edge, level or trapping that they would bring is left out. At a charge of −1 the extra electrons spread widely from each of the search's usual starting structures that settled in PBEsol, whose conduction band lies too low. So three distorted starting structures were relaxed again at a k-point where that band lies 0.60 eV higher. None gave a settled structure with those electrons localised in the gap. A DX centre isn't ruled out."]}, "run_times": {"this_property": ["Our DFT code, r²SCAN single point, 2 runs (8 atoms): 9 s (32 k-points) and 18 s (128 k-points) on 4 vCPUs (AMD EPYC).", "Our DFT code, r²SCAN single point with band energies, 2 runs (8 atoms, 32 k-points): 10 s (bands at 15 k-points) and 16 s (bands at 63 k-points) on 4 vCPUs (AMD EPYC).", "Our DFT code, HSE06 single point with band energies (8 atoms, 45 k-points, bands at 1 k-point): 47 s on 16 vCPUs (Intel Xeon).", "Our DFT code, r²SCAN single point with band energies (8 atoms, 105 k-points, bands at 4 k-points): 10 s on 4 vCPUs (Intel Xeon).", "Our DFT code, r²SCAN DFPT Γ-point phonons, permittivity and Born charges with their ground state (8 atoms, 54 k-points, further k-points of its own for the field's response): 1.9 min on 16 vCPUs (Intel Xeon).", "pydefect, finite-size charge corrections, 26 runs: 1 to 3 s each on 4 vCPUs, summing to 47 s.", "Its runs, timed or not, include those on the perfect crystal, and the semilocal search for the defect's structures."]}}